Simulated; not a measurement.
{"formula": "AgPdF6", "space_group": "P-1", "property": "vacancy", "of": {"defect": "F vacancy", "site": ["F", "2i", 0.1579, 0.951, 0.3626], "charge": 0}, "method": {"name": "r²SCAN supercell, relaxed in a fixed cell", "program": "dft", "known_error": "In 25 pure metals the vacancy's energy was 0.3 eV from the measured one on average and up to 1.1 eV off, and five vacancies other than O's in compounds with a gap were 0.2 to 1.1 eV too low; no alloy or metallic compound was checked, and of magnetic compounds only two oxides, whose O vacancies were 0.3 and 0.9 eV too high."}, "notes": ["It is in a ferromagnetic supercell of 96 atoms that repeats every 10.2 Å.", "In the compound the chemical potential of F is at most its element's, and wherever it is lower, the vacancy costs less by as much.", "Only the neutral defect was calculated, though in a crystal with a gap a charged one may cost less.", "An element's sites are numbered in the order in which the structure lists them.", "The remaining notes are on the crystal's structure and ground state.", "r²SCAN can choose the wrong magnetic order, or give one to a crystal that really has none."], "caution": "The crystal's structure or ground state is in some doubt; see the notes after the results.", "values": {"formation_energy_with_its_atom_put_in_its_element_eV": 2.17, "the_same_with_no_atom_moved_eV": 2.36, "element_as": "F₂ molecules", "change_of_net_moment_muB": -1.0}, "structure": {"cell": {"a": 4.973, "b": 5.037, "c": 10.033, "alpha": 77.1, "beta": 77.61, "gamma": 60.98}, "sites": [["Ag", "1a", 0, 0, 0], ["Ag", "1h", 0.5, 0.5, 0.5], ["Pd", "2i", 0.2019, 0.2856, 0.2497], ["F", "2i", 0.0768, 0.6717, 0.8687], ["F", "2i", 0.138, 0.437, 0.6328], ["F", "2i", 0.1579, 0.951, 0.3626], ["F", "2i", 0.2607, 0.6265, 0.1361], ["F", "2i", 0.4654, 0.9791, 0.8658], ["F", "2i", 0.4898, 0.2318, 0.3672]], "relaxed_in": "r²SCAN", "starting_structure": "a measured one from the Crystallography Open Database"}, "ground_state": {"method": "r²SCAN", "program": "dft", "energy_above_hull_meV_per_atom": 0, "magnetic_order": "ferromagnetic"}, "notes_on_the_results": {"notes": ["Of the sites that DFT relaxed, the cheapest is F3.", "Relaxing moves the nearest atom, Pd, by 0.05 Å inwards.", "The crystal's gap in r²SCAN is 0.61 eV, and the vacancy leaves no level deep in it, and no free electrons or holes. Its filled levels lie in the valence band or near it, so any electrons that it frees lie that low, which doesn't rule out a deep donor.", "A learned potential (PET-OMat) gave DFT its first guesses, and found no other low minimum by pushing the atoms around this vacancy. Also relaxed: F5, 0.04 eV higher (its largest move is F's 0.21 Å); F1, 0.20 eV higher (its largest move is F's 0.24 Å); F6, 0.26 eV higher (its largest move is F's 0.28 Å); F2, 0.29 eV higher; F4, 0.33 eV higher.", "The remaining notes are on the crystal's structure and ground state.", "Without a U, the gap in r²SCAN of a compound with moments on an open d shell can be several times too narrow."]}, "run_times": {"this_property": ["The learned potential PET-OMat, relaxations of a supercell with a vacancy (95 atoms, 6 defect positions): 4.5 min on 16 vCPUs (AMD EPYC).", "r²SCAN relaxation in a fixed cell, 9 runs (8 k-points, spin-polarised): from 68 s (96 atoms, 5 steps) to 5.5 min (95 atoms, 13 steps) on 16 vCPUs (AMD EPYC), summing to 26 min.", "r²SCAN single point, 12 runs (spin-polarised): from 9 s (16 atoms, 48 k-points) to 3.8 min (95 atoms, 32 k-points) on 16 vCPUs (AMD EPYC), summing to 18 min.", "Together these used 13 vCPU-hours.", "Its runs, timed or not, include those on the perfect crystal, but not any shared ones behind its element's energy."]}}